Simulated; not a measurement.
{"formula": "SrAu3Si", "space_group": "I4mm", "property": "relaxed structure and formation energy", "method": {"name": "r²SCAN", "program": "our DFT code", "known_error": "On alloys and other crystals with few anions or none in our tests, it missed measured formation enthalpies by 0.05 eV per atom and volumes by 1.5% on average. Its competing phases and elements may have used any of our builds. Put on one zero, their energies agreed within 0.13 meV per atom in nine of ten, but about one magnetic run in fifty ended in another state."}, "notes": ["A learned potential took the relaxation's first steps, and DFT finished it. No distortion of lower symmetry was looked for, except any that an order of spins or orbitals brings, so the crystal may be unstable against one.", "The values with spin–orbit coupling rest on a further run, with no atom moved. All the others leave it out. In our tests on six compounds, our DFT code and VASP differed by 0.01 eV per atom on average in the coupling's effect on the formation energy.", "The hull is built from a list of measured and predicted phases of these elements, in the same method. Most of those were relaxed by a learned potential and then loosely by DFT, which in a few left the potential's cell as it was.", "In our tests the cohesive energies of 22 transition metals missed by 0.4 eV per atom on average, and a compound carries its elements' errors in proportion.", "The states at the Fermi level are averaged over about 0.1 eV.", "A label such as Au1 counts that element's sites, in the structure's order.", "The formation energy is relative to fcc Sr (ferromagnetic in r²SCAN, unlike the real metal; the moments lower that metal by about 8 meV per Sr atom), fcc Au and diamond Si."], "structure": {"cell": {"a": 4.564, "c": 10.231}, "sites": [["Sr", "2a", 0, 0, 0], ["Au", "2a", 0, 0, 0.4119], ["Au", "4b", 0, 0.5, 0.24], ["Si", "2a", 0, 0, 0.6461]], "relaxed_in": "r²SCAN", "before_relaxation": {"source": "a calculated one from the Alexandria database", "space_group": "I4mm", "cell": {"a": 4.607, "c": 10.314}, "sites": [["Sr", "2a", 0, 0, 0], ["Au", "2a", 0, 0, 0.4138], ["Au", "4b", 0, 0.5, 0.2403], ["Si", "2a", 0, 0, 0.6483]]}}, "values": {"formation_energy_eV_per_atom": -0.587, "energy_above_hull_meV_per_atom": 19, "cohesive_energy_eV_per_atom": 3.93, "band_gap_eV": 0.0, "states_at_fermi_level_per_eV_per_atom": 0.36, "unenhanced_sommerfeld_coefficient_mJ_per_K2_per_mol_of_atoms": 0.84, "density_g_per_cm3": 11.01, "volume_Å3_per_atom": 21.31, "magnetic_order": "none", "formation_energy_with_spin_orbit_eV_per_atom": -0.599, "band_gap_with_spin_orbit_eV": 0.0, "states_at_fermi_level_with_spin_orbit_per_eV_per_atom": 0.36, "dimensions_of_bonding": 3, "is_polar": true, "nearest_neighbours_Å": {"Au–Si": 2.4, "Sr–Au": 3.35}, "neighbours": {"Sr": "12 Au (8 at 3.35 and 4 at 3.50 Å) and 5 Si (4 at 3.56 and 1 at 3.62 Å)", "Au1": "1 Si at 2.40 Å, 4 Au at 2.88 Å and 4 Sr at 3.35 Å", "Au2": "2 Si at 2.48 Å (134° apart), 2 Au at 2.88 Å and 4 Sr (2 at 3.35 and 2 at 3.50 Å) [4 more Au at 3.23 Å]", "Si": "5 Au (1 at 2.40 and 4 at 2.48 Å) and 5 Sr (4 at 3.56 and 1 at 3.62 Å)"}, "lowest_mixture_of_other_formulas": [{"formula": "Sr2Au6Si3", "space_group": "P-62m", "share_of_atoms": 0.733, "formation_energy_eV_per_atom": -0.517, "structure_is_from": "Alexandria"}, {"formula": "SrAu5", "space_group": "P6/mmm", "share_of_atoms": 0.133, "formation_energy_eV_per_atom": -0.482, "structure_is_from": "the Materials Project"}, {"formula": "SrAu2", "space_group": "Imma", "share_of_atoms": 0.133, "formation_energy_eV_per_atom": -0.793, "structure_is_from": "the Materials Project"}], "energy_above_that_mixture_meV_per_atom": -38}, "notes_on_the_results": {"notes": ["The crystal lies 19 meV per atom above another structure of this formula, one built by analogy with a form of SrAu₃Ge, in space group P4/nmm. That structure has a formation energy of −0.606 eV per atom and 21.5 Å³ per atom, and is listed with 10 atoms in its primitive cell. On its own mesh of k-points, that structure's gap is zero in r²SCAN.", "No lower state came from starting with parallel spins."]}, "run_times": {"relaxation_and_ground_state": ["The learned potential PET-MAD, first guess at the structure, which DFT may not use (5 atoms): 15 s on 4 vCPUs (AMD EPYC).", "Our DFT code, r²SCAN single point, 5 runs (5 atoms): from 7 s (288 k-points, light settings) to 15 s (864 k-points) on 4 vCPUs (AMD EPYC), summing to 54 s.", "Our DFT code, r²SCAN relaxation (5 atoms, 400 k-points, 9 steps): 30 s on 4 vCPUs (AMD EPYC).", "Our DFT code, r²SCAN single point with band energies (5 atoms, 400 k-points, bands at 199 k-points): 25 s on 4 vCPUs (AMD EPYC).", "Our DFT code, r²SCAN single point with density of states (5 atoms, 243 k-points, 1,944-point k-mesh for the density of states): 21 s on 4 vCPUs (AMD EPYC).", "Our DFT code, r²SCAN+SOC single point with density of states (5 atoms, 243 k-points, 1,944-point k-mesh for the density of states): 23 s on 16 vCPUs (AMD EPYC).", "Together these used 16 vCPU-minutes."]}}